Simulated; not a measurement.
{"formula": "Pr3Si6N11", "space_group": "P4bm", "property": "refractive index and optical absorption", "method": {"name": "r²SCAN by independent particles, moved to HSE06's gap, without excitons, local fields, phonons or spin–orbit coupling", "program": "our DFT code"}, "notes": ["The 4f electrons of Pr are held in the core, so every transition from or to them is missing, and the real crystal can absorb light below these onsets.", "The remaining notes are on the crystal's structure and ground state.", "Pr is calculated as trivalent, with its 4f electrons held in the core, so their moment and levels are left out. Its PAW file is pslibrary's, regenerated with an added f projector that was set by agreement with VASP.", "The gap in r²SCAN is usually too narrow, but the 4f levels that are left out, above all Pr's and Tb's, can really lie inside a wide gap, and make the real one narrower still."], "values": {"refractive_index_at_long_wavelengths": 2.2, "electronic_permittivity": 4.84, "refractive_index_at_589_nm": 2.26, "refractive_index_at_589_nm_by_polarisation": {"across c": 2.28, "along c": 2.22}, "birefringence_at_long_wavelengths": 0.061, "birefringence_at_589_nm": 0.064, "abbe_number": 29, "onset_of_direct_absorption_at_1_per_μm_eV": 4.4, "onset_above_band_gap_eV": 0.33, "onset_of_direct_absorption_at_10_per_μm_eV": 4.69, "direct_absorption_at_589_nm_per_μm": 0, "efficiency_of_an_ideal_solar_cell_0.5_μm_thick_by_direct_absorption_percent": 0.0}, "structure": {"cell": {"a": 10.131, "c": 4.861}, "sites": [["Pr", "2a", 0, 0, 0], ["Pr", "4c", 0.1817, 0.6817, 0.0173], ["Si", "4c", 0.383, 0.883, 0.0502], ["Si", "8d", 0.0788, 0.2093, 0.5404], ["N", "2b", 0.5, 0, 0.0774], ["N", "4c", 0.3464, 0.8464, 0.7046], ["N", "8d", 0.0754, 0.2312, 0.188], ["N", "8d", 0.0797, 0.8211, 0.6489]], "relaxed_in": "r²SCAN", "starting_structure": "a measured one from the Crystallography Open Database"}, "ground_state": {"method": "r²SCAN", "program": "our DFT code", "energy_above_hull_meV_per_atom": 0, "magnetic_order_without_4f_moments": "none"}, "notes_on_the_results": {"notes": ["Every transition is moved up by 0.72 eV, which makes the least direct gap 4.07 eV, as in HSE06. That is also its band gap.", "The transition across r²SCAN's least direct gap, at Z, is forbidden or nearly so: its Kane energy 2|p|²/m is under 0.01 eV. The first transition at that point whose mean Kane energy is 1 eV or more lies 0.31 eV higher.", "Direct absorption that is under 1 per μm, but can still matter in a thick piece, begins at the least direct gap of 4.07 eV.", "Some polarisation reaches 1 per μm at 4.37 eV, and at 4.59 eV all of them do, a spread of 0.22 eV. By axis, it is first reached at 4.59 eV across c and 4.37 eV along c.", "Up to 11 eV, the mean ε₂, smoothed, has a peak of 6.7 at 8.0 eV.", "The onsets share the error of HSE06's gap. In our tests on crystals other than halides to which it gave 4 to 6 eV, HSE06 missed 14 measured band gaps by 0.4 eV on average, nearly always too narrow, and 28 edges of absorption by as much, either way."], "on_the_method": {"known_error": "We have no test with 4f electrons held in the core, and in our tests on 54 other crystals with direct gaps over 1.2 eV, it missed the refractive index measured below the gap by 3% on average."}}, "run_times": {"this_property": ["Our DFT code, HSE06 single point with band energies (40 atoms, 12 k-points, bands at 3 k-points): 2.6 min on 16 vCPUs (AMD EPYC).", "Our DFT code, r²SCAN single point with independent-particle optics, 2 runs (40 atoms, 32 k-points): 58 s (1 k-point for the optics, 90 empty bands) and 20 min (141 empty bands) on 4 vCPUs (AMD EPYC).", "Together these used 2.1 vCPU-hours."]}}